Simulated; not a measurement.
{"formula": "TiPt3", "space_group": "Pm-3m", "property": "relaxed structure and formation energy", "method": {"name": "r²SCAN", "program": "our DFT code", "known_error": "On alloys and other crystals with few anions or none in our tests, it missed measured formation enthalpies by 0.05 eV per atom and volumes by 1.5% on average."}, "notes": ["A learned potential took the relaxation's first steps, and DFT finished it. No distortion of lower symmetry was looked for, except any that an order of spins or orbitals brings, so the crystal may be unstable against one.", "The values with spin–orbit coupling rest on a further run, with no atom moved. All the others leave it out. In our tests on six compounds, our DFT code and VASP differed by 0.01 eV per atom on average in the coupling's effect on the formation energy.", "The hull is built from a list of measured and predicted phases of these elements, in the same method. Most of those were relaxed by a learned potential and then loosely by DFT, which in a few left the potential's cell as it was.", "In our tests the cohesive energies of 22 transition metals missed by 0.4 eV per atom on average, and a compound carries its elements' errors in proportion.", "The states at the Fermi level are averaged over about 0.1 eV.", "The formation energy is relative to ω-Ti (lower in r²SCAN than its usual form) and fcc Pt."], "caution": "Some of these results are doubtful; see the notes after them.", "structure": {"cell": {"a": 3.921}, "sites": [["Ti", "1a", 0, 0, 0], ["Pt", "3c", 0, 0.5, 0.5]], "relaxed_in": "r²SCAN", "before_relaxation": {"source": "a measured one from the Crystallography Open Database", "space_group": "Pm-3m", "cell": {"a": 3.897}, "sites": [["Ti", "1a", 0, 0, 0], ["Pt", "3c", 0, 0.5, 0.5]]}}, "values": {"formation_energy_eV_per_atom": -0.916, "energy_above_hull_meV_per_atom": 0, "cohesive_energy_eV_per_atom": 6.35, "band_gap_eV": 0.0, "states_at_fermi_level_per_eV_per_atom": 0.25, "unenhanced_sommerfeld_coefficient_mJ_per_K2_per_mol_of_atoms": 0.59, "density_g_per_cm3": 17.44, "volume_Å3_per_atom": 15.07, "magnetic_order": "none", "formation_energy_with_spin_orbit_eV_per_atom": -0.898, "band_gap_with_spin_orbit_eV": 0.0, "states_at_fermi_level_with_spin_orbit_per_eV_per_atom": 0.24, "dimensions_of_bonding": 3, "is_polar": false, "nearest_neighbours_Å": {"Ti–Pt": 2.77}, "neighbours": {"Ti": "12 Pt at 2.77 Å [cuboctahedron]", "Pt": "4 Ti at 2.77 Å and 8 Pt at 2.77 Å [cuboctahedron]"}, "shortest_distances_of_other_pairs_Å": {"Ti–Ti": 3.92}, "lowest_mixture_of_other_formulas": [{"formula": "Ti3Pt7", "space_group": "C2/m", "share_of_atoms": 0.5, "formation_energy_eV_per_atom": -0.945, "structure_is_from": "Alexandria"}, {"formula": "TiPt4", "space_group": "P4/mmm", "share_of_atoms": 0.5, "formation_energy_eV_per_atom": -0.762, "structure_is_by_analogy": true}], "energy_above_that_mixture_meV_per_atom": -63}, "measured": ["Measured at an unlisted temperature: a = 3.897 Å (Naturwissenschaften 31, 91, 1943; COD 1539263). Cells that old were often given in kX units, and so may be 0.2% too short. The relaxed volume is 1.9% larger.", "The measured work function is 5.02 eV, for the clean (111) face, by ultraviolet photoelectron spectroscopy, on a single crystal (Moors et al., AVS 56th International Symposium & Exhibition, 2009).", "Measured: volume 14.80 Å³/atom (diffraction)."], "notes_on_the_results": {"notes": ["Another structure of this formula, one from the Materials Project in space group P-3m1, lies 4 meV per atom below the crystal, which counts as a tie, and has nearly the same volume.", "The relaxed crystal is itself among the listed phases, one from the Materials Project, and the Materials Project or the COD lists a sample in its space group.", "No lower state came from starting with parallel or opposed spins.", "Its electrons could fill whole bands, but these overlap the next by at least 1.93 eV."]}, "run_times": {"relaxation_and_ground_state": ["Our DFT code, r²SCAN single point, 10 runs: from 2 s (4 atoms, 9×9×9 k-mesh, light settings) to 62 s (8 atoms, 432 k-points, spin-polarised, light settings) on 4 vCPUs (Intel Xeon), summing to 2.1 min.", "Our DFT code, r²SCAN relaxation, 2 runs (4 atoms, 4 steps): 8 s (686 k-points) and 19 s (3,456 k-points) on 4 vCPUs (Intel Xeon).", "Our DFT code, r²SCAN single point with band energies (4 atoms, 686 k-points, bands at 140 k-points): 6 s on 4 vCPUs (Intel Xeon).", "Our DFT code, r²SCAN single point with density of states (4 atoms, 2,916 k-points): 7 s on 4 vCPUs (Intel Xeon).", "Our DFT code, r²SCAN+SOC single point with density of states (4 atoms, 2,916 k-points): 30 s on 16 vCPUs (Intel Xeon).", "Together these used 19 vCPU-minutes."]}}